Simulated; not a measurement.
{"formula": "Ba2Ni", "space_group": "P6_3mc", "property": "optical response and colour of a metal", "method": {"name": "r²SCAN+rVV10", "program": "dft", "known_error": "In our tests on 21 metals, its reflectance near 633 nm missed the measured one by 4 percentage points in the median, but by 19 to 28 in copper, TiN and AuAl₂, and in an earlier test by 38 in VN."}, "notes": ["The spectrum is that of independent particles, without local fields or spin–orbit coupling. The free electrons' damping isn't calculated, but taken as 0.1 eV. The transitions between bands are smeared by 0.1 eV, and their lifetimes, which would smooth peaks and dips, are left out.", "A reflectance is a flat surface's at normal incidence, and the colour is that of its mirror reflection in daylight. They and ε are means over polarisations. The film is free-standing and has that mean ε, and the sunlight is AM1.5G. The sphere is far smaller than the wavelength, and a value for a range is a mean over photon energy. The dip is the lowest clear local minimum from 390 to 750 nm, and its place is only rough.", "Local fields would change ε most for light polarised perpendicular to its layers.", "The lowest plasmon is taken as the first energy at which ε₁ rises through zero with an ε₂ under 2, or under 5 if that zero is sharp. The strongest peak of energy loss can lie far higher."], "values": {"unscreened_plasma_energy_of_free_electrons_eV": 2.29, "polarisation_of_plasmon_and_onset": "none, as they are those of the mean ε", "lowest_plasmon_eV": 5.68, "interband_onset_eV": null, "reflectance_percent": {"450 nm": 50, "550 nm": 49, "633 nm": 48, "650 nm": 48}, "permittivity_at_633_nm": {"ε1": -0.71, "ε2": 13}, "dip_in_reflectance": {"wavelength_nm": 400, "reflectance_percent": 48}, "interband_ε2": {"0.5 eV": 36, "0.75 eV": 26, "1 eV": 28, "1.25 eV": 16, "1.5 eV": 13, "2 eV": 13, "3 eV": 7.0, "5 eV": 2.0}, "plasmonic_quality_−ε1/ε2_at_633_nm": 0.05, "colour_CIELAB": {"L*": 75, "a*": -1, "b*": -2, "C*": 3}, "sunlight_absorbed_by_an_opaque_piece_percent": 48, "daylight_through_a_10_nm_film_percent": 34, "width_of_hyperbolic_range_eV": 0.0, "absorption_of_a_small_sphere_in_water_um2_per_um3": {"400 to 700 nm": 26, "700 to 1350 nm": 8.7}, "mean_interband_ε2_from_800_to_2500_nm": 22}, "structure": {"cell": {"a": 4.441, "c": 14.592}, "sites": [["Ba", "2a", 0, 0, 0], ["Ba", "2b", "1/3", "2/3", 0.2268], ["Ni", "2b", "1/3", "2/3", 0.6133]], "relaxed_in": "r²SCAN+rVV10", "starting_structure": "a calculated one from the Open Quantum Materials Database"}, "ground_state": {"method": "r²SCAN+rVV10", "program": "dft", "energy_above_hull_meV_per_atom": 111, "magnetic_order": "none"}, "notes_on_the_results": {"notes": ["The mean ε₁ first rises through zero at 0.77 eV, but with an ε₂ of 26 that is too damped to count as a plasmon. The lowest zero that is sharp, or has little loss, is the plasmon at 5.68 eV. By axis, the lowest plasmons are: 5.68 eV (a zero at 0.51 eV is too damped) across c and 5.68 eV (a zero at 1.60 eV is too damped) along c.", "Up to 8 eV, the mean ε₂ of the transitions between bands has a local peak of 2.4 at 6.0 eV. It is already over 1 at 0.3 eV, the lowest energy that is looked at, so no onset is given. A clear window, in which it stays under 1 just above the plasmon, is looked for only where the plasmon lies under 5 eV.", "Between 0.5 and 5 eV, a small sphere of it in water absorbs with its most prominent peak at 4.20 eV, where its cross-section for each volume is 153 μm² per μm³ and ε is −2.9 + 1.9i for the polarisation that absorbs most. The sphere's plasmon needs ε₁ near −3.5 and a small ε₂.", "From 0.51 eV to 1.01 eV, ε₁ is negative for one polarisation and positive for another, and that is the widest of several such stretches. But to count as hyperbolic it has to be larger in size than ε₂ in both, and no such range is 0.05 eV wide. Within that stretch it comes nearest at 0.83 eV, where ε is 5.1 + 25i across c and −4.8 + 23i along c.", "The remaining notes are on the crystal's structure and ground state.", "Another structure of this formula, one from Alexandria in space group C2/m, lies 69 meV per atom below the crystal."]}, "run_times": {"this_property": ["r²SCAN+rVV10 single point with independent-particle optics (6 atoms, 300 k-points, 135 bands, k·p interpolation between the k-points): 1.7 min on 4 vCPUs (Intel Xeon)."]}}